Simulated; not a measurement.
{"formula": "La6Ag5In", "space_group": "Cmmm", "property": "relaxed structure and formation energy", "method": {"name": "r²SCAN", "program": "dft", "known_error": "On alloys and other crystals with few anions or none in our tests, it missed measured formation enthalpies by 0.05 eV per atom and volumes by 1.5% on average. Its competing phases and elements may have used any of our builds. Put on one zero, their energies agreed within 0.13 meV per atom in nine of ten, but about one magnetic run in fifty ended in another state."}, "notes": ["A learned potential took the relaxation's first steps, and DFT finished it. No distortion of lower symmetry was looked for, except any that an order of spins or orbitals brings, so the crystal may be unstable against one.", "The hull is built from a list of measured and predicted phases of these elements, in the same method. Most of those were relaxed by a learned potential and then loosely by DFT, which in a few left the potential's cell as it was.", "In our tests the cohesive energies of 22 transition metals missed by 0.4 eV per atom on average, and a compound carries its elements' errors in proportion.", "The states at the Fermi level are averaged over about 0.1 eV.", "A label such as La1 counts that element's sites, in the structure's order.", "The formation energy is relative to double hcp La, fcc Ag and tetragonal In.", "Our list of phases has no other structure of this formula, so none was compared."], "values": {"formation_energy_eV_per_atom": -0.323, "energy_above_hull_meV_per_atom": 13, "cohesive_energy_eV_per_atom": 3.68, "band_gap_eV": 0.0, "states_at_fermi_level_per_eV_per_atom": 0.79, "unenhanced_sommerfeld_coefficient_mJ_per_K2_per_mol_of_atoms": 1.86, "density_g_per_cm3": 7.27, "volume_Å3_per_atom": 28.31, "magnetic_order": "none", "dimensions_of_bonding": 3, "is_polar": false, "nearest_neighbours_Å": {"La–Ag": 3.25, "La–In": 3.37}, "neighbours": {"La1": "6 Ag (2 at 3.25, 2 at 3.27 and 2 at 3.28 Å), 2 In at 3.37 Å and 5 La (1 at 3.72 and 4 at 3.87 Å)", "La2": "7 Ag at 3.28 to 3.41 Å, 1 In at 3.39 Å and 6 La at 3.71 to 3.90 Å", "Ag1": "8 La (4 at 3.27 and 4 at 3.39 Å)", "Ag2": "8 La (4 at 3.28 and 4 at 3.32 Å)", "Ag3": "8 La (2 at 3.25, 4 at 3.33 and 2 at 3.41 Å) and 2 In at 3.69 Å", "In": "8 La (4 at 3.37 and 4 at 3.39 Å) and 4 Ag at 3.69 Å"}, "shortest_distances_of_other_pairs_Å": {"Ag–Ag": 3.81}, "lowest_mixture_of_other_formulas": [{"formula": "LaAg", "space_group": "Pnma", "share_of_atoms": 0.611, "formation_energy_eV_per_atom": -0.268, "structure_is_by_analogy": true}, {"formula": "La5In3", "space_group": "I4/mcm", "share_of_atoms": 0.222, "formation_energy_eV_per_atom": -0.547, "structure_is_by_analogy": true}, {"formula": "LaAg2", "space_group": "Imma", "share_of_atoms": 0.167, "formation_energy_eV_per_atom": -0.3, "structure_is_from": "the Materials Project"}], "energy_above_that_mixture_meV_per_atom": 13}, "structure": {"cell": {"a": 5.375, "b": 16.231, "c": 7.789}, "sites": [["La", "4k", 0, 0, 0.2385], ["La", "8n", 0, 0.3289, 0.2501], ["Ag", "2b", 0.5, 0, 0], ["Ag", "4i", 0, 0.1664, 0], ["Ag", "4j", 0, 0.156, 0.5], ["In", "2c", 0.5, 0, 0.5]], "relaxed_in": "r²SCAN", "before_relaxation": {"source": "a calculated one from the Alexandria database", "space_group": "Cmmm", "cell": {"a": 5.403, "b": 16.26, "c": 7.789}, "sites": [["La", "4k", 0, 0, 0.2398], ["La", "8n", 0, 0.3294, 0.2498], ["Ag", "2b", 0.5, 0, 0], ["Ag", "4i", 0, 0.1663, 0], ["Ag", "4j", 0, 0.1577, 0.5], ["In", "2c", 0.5, 0, 0.5]]}}, "notes_on_the_results": {"notes": ["The relaxed crystal is itself among the listed phases, one from Alexandria.", "No lower state came from starting with parallel or opposed spins."]}, "run_times": {"relaxation_and_ground_state": ["The learned potential PET-MAD, first guess at the structure, which DFT may not use (12 atoms): 17 s on 4 vCPUs (AMD EPYC).", "r²SCAN single point, 2 runs (12 atoms): 14 s (120 k-points, light settings) and 22 s (24 k-points, spin-polarised) on 4 vCPUs (AMD EPYC).", "r²SCAN single point, 9 runs: from 12 s (12 atoms, 120 k-points, spin-polarised, light settings) to 30 s (24 atoms, 60 k-points, spin-polarised, light settings) on 16 vCPUs (AMD EPYC), summing to 2.8 min.", "r²SCAN relaxation (12 atoms, 144 k-points, 4 steps): 17 s on 16 vCPUs (AMD EPYC).", "r²SCAN single point with band energies (12 atoms, 144 k-points, bands at 116 k-points): 20 s on 16 vCPUs (AMD EPYC).", "Together these used 58 vCPU-minutes."]}}